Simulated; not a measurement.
{"formula": "AgI", "space_group": "F-43m", "property": "an insulator's onset of absorption, refractive index and limiting solar efficiency", "method": {"name": "an absorption spectrum, starting from the crystal as relaxed in r²SCAN+rVV10", "program": "dft", "settings": {"gap": "G0W0", "wavelength": 589, "thickness": 500}, "run_in": "r²SCAN+rVV10", "by_quantity": ["optical gap: r²SCAN+rVV10 with independent particles and G₀W₀'s gap, where absorption reaches 1 per μm", "band gap: G₀W₀ from r²SCAN", "birefringence: r²SCAN+rVV10 with independent particles and G₀W₀'s gap, at 589 nm; in size", "birefringence: r²SCAN+rVV10 with independent particles and G₀W₀'s gap, at long wavelengths; in size", "electronic permittivity: r²SCAN+rVV10 with independent particles and G₀W₀'s gap", "refractive index: r²SCAN+rVV10 with independent particles and G₀W₀'s gap, at 589 nm", "refractive index: r²SCAN+rVV10 with independent particles and G₀W₀'s gap, at long wavelengths"], "in_general": "Direct transitions are summed as independent particles, usually on r²SCAN's bands, and all are moved by one shift, to the chosen method's least direct gap. Excitons, local fields, phonons and spin–orbit coupling are left out. G₀W₀'s gap includes the DFT code's correction for its incomplete basis. Abbe numbers are typically a quarter too high, and absorption near the edge is often only half the measured. The DFT code gives the shifted dielectric function and the gap's transitions, from few k-points, since it interpolates by k·p theory. Our own scripts work out the absorption, indices, Kane energy and a film's limiting efficiency under NREL's ASTM G173 spectrum.", "caveats": ["A shift to G₀W₀'s gap, with no excitons to draw the absorption back down, tends to make the index and its dispersion too low, most where the gap is wide."]}, "notes": ["A shift to G₀W₀'s gap, with no excitons to draw the absorption back down, tends to make the index and its dispersion too low, most where the gap is wide. Our tests of the index and the Abbe number were with HSE06's gap."], "caution": "Some of these results are doubtful; see the notes after them.", "values": {"photon_energy_at_which_absorption_reaches_1_per_μm_in_eV": 3.12, "height_of_the_onset_of_absorption_above_the_band_gap_in_eV": 0.01, "Kane_energy_of_the_transition_across_the_least_direct_gap_in_eV": 5.87, "spread_of_the_onset_of_absorption_between_polarisations_in_eV": 0, "absorption_coefficient_at_589_nm_in_per_μm": 0, "limiting_solar_efficiency_of_a_film_500_nm_thick_in_%": 3.2, "refractive_index_at_589_nm": 2.16, "refractive_index_at_589_nm_if_that_lies_below_the_direct_gap": 2.16, "long-wave_refractive_index_by_independent_particles": 2.08, "electronic_permittivity_by_independent_particles": 4.33, "birefringence_at_589_nm": 0, "birefringence_at_589_nm_if_that_lies_below_the_direct_gap": 0, "long-wave_birefringence_by_independent_particles": 0, "Abbe_number": 16.9, "band_gap_by_G₀W₀_to_which_the_spectrum_is_moved_in_eV": 3.11}, "structure": {"cell": {"a": 6.518}, "sites": [["Ag", "4a", 0, 0, 0], ["I", "4c", 0.25, 0.25, 0.25]], "relaxed_in": "r²SCAN+rVV10", "starting_structure": "a measured one from the Crystallography Open Database"}, "notes_on_the_results": {"notes": ["Optical spectrum by independent particles, in the DFT code with r²SCAN+rVV10, without excitons, local fields, phonons or spin–orbit coupling. Every transition is moved up by 1.37 eV, which makes the least direct gap the same as in G₀W₀ from r²SCAN, 3.11 eV. That is also its band gap.", "The transition across r²SCAN+rVV10's least direct gap, at Γ, is allowed: its Kane energy 2|p|²/m is 5.87 eV, as a mean over polarisations. That is summed over the 3 transitions within about 0.03 eV of the lowest.", "Averaged over polarisations, absorption reaches 1 per μm (10⁴ cm⁻¹) at 3.12 eV, which is 0.01 eV above the band gap of 3.11 eV, and 10 per μm at 4.25 eV. At 589 nm (2.10 eV) there is none.", "Up to 10 eV, the mean ε₂ has peaks of 3.5 at 5.4 eV, 9.2 at 7.1 eV and 8.1 at 8.2 eV.", "With the ions held, the mean permittivity is 4.33 in the static limit, for a long-wave index of 2.08. At 589 nm the refractive index is 2.16. The index rises by 0.0687 from 656 to 486 nm, for an Abbe number of 16.9.", "Sunlight (AM1.5G) offers 1.3 mA/cm² above the band gap of 3.11 eV, of which a film 500 nm thick on a mirror, with no reflection at its front, absorbs 1.2. With only the radiative loss of a perfect absorber with that gap, the film's efficiency would be 3.2%.", "The compact d levels of Ag converge very slowly with the basis in GW, so where they form a band edge, the gap rests on the DFT code's correction for that basis, and may be off by a few tenths of an eV."], "on_the_method": {"caveats": ["The compact d levels of Ag converge very slowly with the basis in GW, so where they form a band edge, the gap rests on the DFT code's correction for that basis, and may be off by a few tenths of an eV."]}}, "run_times": {"this_calculation": ["G₀W₀@r²SCAN quasiparticle energies with their ground state, 3 runs (2 atoms, 175 bands, 100 eV screening cutoff): from 4 s (3×3×3 k-mesh) to 21 s (5×5×5 k-mesh) on 4 vCPUs, summing to 43 s.", "G₀W₀@r²SCAN quasiparticle energies without the basis correction, with their ground state (2 atoms, 5×5×5 k-mesh, 175 bands, 100 eV screening cutoff): 14 s on 4 vCPUs (Intel Xeon).", "G₀W₀@r²SCAN quasiparticle energies with the basis correction, with their ground state (2 atoms, 5×5×5 k-mesh, 117 bands, 100 eV screening cutoff): 13 s on 4 vCPUs (Intel Xeon).", "r²SCAN+rVV10 single point with band energies (2 atoms, 5×5×5 k-mesh, bands at 13 k-points): 3 s on 4 vCPUs (AMD EPYC).", "r²SCAN+rVV10 single point with independent-particle optics (2 atoms, 6×6×6 k-mesh, 13 empty bands, k·p interpolation between the k-points): 28 s on 4 vCPUs (Intel Xeon).", "r²SCAN+rVV10 single point with independent-particle optics (2 atoms, 6×6×6 k-mesh, 1 k-point for the optics, 5 empty bands): 4 s on 4 vCPUs (AMD EPYC).", "Together these used 7.0 vCPU-minutes."]}}